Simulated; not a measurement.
{"material": "Hf(0001) on ThO₂(110) (fluorite structure)", "family": "metal films on oxides and halides", "design": {"metal": "Hf(0001)", "substrate": "ThO2(110)"}, "interface": "Hf(0001) on ThO₂(110) (fluorite structure)", "metal_structure": "hcp", "model": "A clean film on a clean face, at 0 K. It is strained to a common cell with at least six of its atoms to a layer, and never to a smaller one or a multiple of that, even where the two lattices match, so it usually meets the face at many different sites. The work of adhesion is the work to part them, or twice the metal's surface energy if that is less. The contact angle follows from it by the Young–Dupré equation.", "method": "r²SCAN+rVV10 with PAW at 450 eV, in the DFT code. The learned potential PET-MAD searched for the face's reconstruction and the film's placing, and DFT relaxed the lowest that it found, with the ceramic's lower half held and the film's outer layers rigid. There is no dipole correction. Each material's crystal and surface energy, and an insulator's band edges, were calculated once beforehand, and aren't among this design's timed runs.", "check_against_measurements": {"summary": "The work of adhesion was compared with published wetting, mostly read at second hand (Harding 1970, Ogino 1973, Li 1992, Gladkikh 2015, and others). Nearly all is of liquid drops, whose works were divided by 0.78, the median ratio of the liquids' measured tensions to the calculated surface energies. On 46 pairs, changes were 0.73 J/m² off, against 0.84 for predicting none, but changes of substrate alone were no better than predicting none, and Fe, Co and Ni on silica came out about 1 J/m² too low. So the least change is supported only for a change of metal. A single contact angle, fitted to all pairs, does better, at 0.60. Pairs that reacted in the laboratory were left out, though some are allowed here, such as Ti on MgO. The angle was not scored, and the height and the barrier are unchecked. Three pairs that were found later, on Y₂O₃ and BaTiO₃, were missed by 0.4 to 0.6 J/m², and leave those figures nearly as they are. Only 16 of the listed crystals were compared, so the rest are unchecked, as are films of Sb, Bi and compounds.", "properties": {"work of adhesion": {"bar": "missed, with an error in a change of 0.73 J/m² where at most 0.45 was allowed, and 73% of signs right where 80% were needed", "least_change_taken_as_resolved": "0.8 J/m²"}}, "failed": {"a work of adhesion's change between two substrates": "an error in a change of 0.68 J/m², against a bar of 0.45 and 0.60 for predicting no change"}}, "work_of_adhesion_J_per_m2": 1.61, "work_to_part_J_per_m2": 1.61, "work_to_part_before_sides_relax_J_per_m2": 3.06, "work_to_part_by_PET_MAD_J_per_m2": 1.27, "given_back_as_sides_relax_J_per_m2": {"film": 0.61, "ceramic": 0.84}, "contact_angle_degrees": 105, "metal_surface_energy_J_per_m2": 2.17, "ceramic_surface_energy_mean_of_both_faces_J_per_m2": 1.63, "first_layer_above_highest_ceramic_atom_angstrom": 2.25, "first_layer_to_nearest_ceramic_atom": {"Hf–O": {"least_angstrom": 2.01, "mean_angstrom": 2.88, "film_atoms": 10, "film_atoms_near_the_least": 5, "near_means_within_angstrom": 0.35}, "Hf–Th": {"least_angstrom": 3.15, "mean_angstrom": 3.39, "film_atoms": 10, "film_atoms_near_the_least": 8, "near_means_within_angstrom": 0.35}}, "in_the_top_angstrom_of_a_cell_of_the_bare_face": "2 O and 1 Th", "area_angstrom2": 88.3, "film_principal_strains": [0.0125, -0.008], "angle_as_laid_between_film_shortest_in_plane_bond_and_face_shortest_repeat_degrees": 0.0, "k_mesh": [5, 2, 1], "electron_barrier_with_HSE06_edges_eV": 1.86, "ceramic_HSE06_gap_on_its_mesh_eV": 6.26, "barrier_range_over_the_middle_atoms_eV": 0.87, "barrier_definition": "The bulk's HSE06 conduction edge, lined up on the electrostatic potential at the slab's middle atoms, less the slab's r²SCAN+rVV10 Fermi level. The range is the span of those atoms' line-ups. That span is between single sites of a thin, relaxed slab, and isn't the mean's error. In 173 test designs the innermost atoms alone moved the mean by at most about 0.25 eV.", "bulk_HSE06_and_r2SCAN_edges_seconds_on_16_CPUs": 8, "structure_relaxed_by_PET_MAD": {"cell_angstrom": [[0.0, 5.587, 0.0], [-15.802, 0.0, 0.0], [0.0, 0.0, 29.265]], "elements": ["O", "O", "O", "O", "Th", "Th", "Th", "Th", "O", "O", "O", "O", "O", "O", "O", "O", "Th", "Th", "Th", "Th", "O", "O", "O", "O", "O", "O", "O", "O", "Th", "Th", "Th", "Th", "O", "O", "O", "O", "O", "O", "O", "O", "Th", "Th", "Th", "Th", "O", "O", "O", "O", "O", "O", "O", "O", "Th", "Th", "Th", "Th", "O", "O", "O", "O", "Hf", "Hf", "Hf", "Hf", "Hf", "Hf", "Hf", "Hf", "Hf", "Hf", "Hf", "Hf", "Hf", "Hf", "Hf", "Hf", "Hf", "Hf", "Hf", "Hf", "Hf", "Hf", "Hf", "Hf", "Hf", "Hf", "Hf", "Hf", "Hf", "Hf", "Hf", "Hf", "Hf", "Hf", "Hf", "Hf", "Hf", "Hf", "Hf", "Hf"], "positions_angstrom": [[-9.876, 4.272, 5.5], [-5.926, 4.272, 5.5], [-1.975, 4.272, 5.5], [-13.827, 4.272, 5.5], [-11.851, 0.001, 5.588], [-7.9, 0.001, 5.588], [-3.95, 0.001, 5.588], [-15.801, 0.001, 5.588], [-9.876, 1.316, 5.5], [-5.926, 1.316, 5.5], [-1.975, 1.316, 5.5], [-13.827, 1.316, 5.5], [-11.851, 1.381, 7.403], [-7.901, 1.381, 7.403], [-3.95, 1.381, 7.403], [-15.802, 1.381, 7.403], [-9.876, 2.794, 7.338], [-5.925, 2.794, 7.338], [-1.975, 2.794, 7.338], [-13.826, 2.794, 7.338], [-11.851, 4.206, 7.403], [-7.901, 4.206, 7.403], [-3.95, 4.206, 7.403], [-15.802, 4.206, 7.403], [-9.876, 4.19, 9.384], [-5.926, 4.19, 9.384], [-1.975, 4.19, 9.384], [-13.827, 4.19, 9.384], [-11.852, 0.0, 9.384], [-7.901, 0.0, 9.384], [-3.95, 0.0, 9.384], [0.0, 0.0, 9.384], [-9.876, 1.397, 9.384], [-5.926, 1.397, 9.384], [-1.975, 1.397, 9.384], [-13.827, 1.397, 9.384], [-11.863, 1.341, 11.41], [-7.905, 1.354, 11.404], [-3.916, 1.471, 11.507], [-15.794, 1.402, 11.344], [-9.891, 2.802, 11.326], [-5.956, 2.858, 11.356], [-1.925, 2.838, 11.327], [-13.807, 2.836, 11.36], [-11.85, 4.113, 11.268], [-7.908, 4.13, 11.282], [-3.868, 4.23, 11.409], [-15.924, 4.197, 11.388], [-9.908, 4.351, 13.046], [-5.999, 4.414, 13.084], [-2.117, 4.934, 13.777], [-13.808, 4.469, 12.986], [-11.829, -0.037, 13.246], [-8.025, -0.036, 13.238], [-4.254, 0.115, 13.314], [-15.674, 0.1, 13.281], [-9.915, 1.526, 13.56], [-6.228, 1.572, 13.633], [-0.923, 2.096, 13.819], [-13.605, 1.61, 13.618], [-11.603, 4.957, 16.398], [-9.964, 7.512, 15.56], [-14.784, 4.904, 16.407], [-13.308, 7.528, 15.616], [-17.953, 4.858, 15.864], [-16.479, 7.721, 15.789], [-21.073, 4.778, 16.402], [-19.534, 7.452, 16.492], [-24.236, 4.925, 16.403], [-22.448, 7.469, 15.639], [-13.203, 5.77, 18.743], [-11.617, 8.497, 18.522], [-16.446, 5.82, 18.682], [-14.754, 8.495, 18.592], [-19.5, 5.62, 18.804], [-17.865, 8.612, 18.646], [-22.635, 5.782, 18.723], [-21.188, 8.528, 18.702], [-10.034, 5.765, 18.742], [-24.286, 8.49, 18.552], [-11.619, 4.773, 21.251], [-10.039, 7.566, 21.251], [-14.779, 4.773, 21.251], [-13.199, 7.566, 21.251], [-17.94, 4.773, 21.251], [-16.36, 7.566, 21.251], [-21.1, 4.773, 21.251], [-19.52, 7.566, 21.251], [-24.261, 4.773, 21.251], [-22.68, 7.566, 21.251], [-13.199, 5.704, 23.765], [-11.619, 8.497, 23.765], [-16.36, 5.704, 23.765], [-14.779, 8.497, 23.765], [-19.52, 5.704, 23.765], [-17.94, 8.497, 23.765], [-22.68, 5.704, 23.765], [-21.1, 8.497, 23.765], [-10.039, 5.704, 23.765], [-24.261, 8.497, 23.765]]}, "structure_relaxed_by_DFT": {"cell_angstrom": [[0.0, 5.587, 0.0], [-15.802, 0.0, 0.0], [0.0, 0.0, 29.265]], "elements": ["O", "O", "O", "O", "Th", "Th", "Th", "Th", "O", "O", "O", "O", "O", "O", "O", "O", "Th", "Th", "Th", "Th", "O", "O", "O", "O", "O", "O", "O", "O", "Th", "Th", "Th", "Th", "O", "O", "O", "O", "O", "O", "O", "O", "Th", "Th", "Th", "Th", "O", "O", "O", "O", "O", "O", "O", "O", "Th", "Th", "Th", "Th", "O", "O", "O", "O", "Hf", "Hf", "Hf", "Hf", "Hf", "Hf", "Hf", "Hf", "Hf", "Hf", "Hf", "Hf", "Hf", "Hf", "Hf", "Hf", "Hf", "Hf", "Hf", "Hf", "Hf", "Hf", "Hf", "Hf", "Hf", "Hf", "Hf", "Hf", "Hf", "Hf", "Hf", "Hf", "Hf", "Hf", "Hf", "Hf", "Hf", "Hf", "Hf", "Hf"], "positions_angstrom": [[-9.876, 4.272, 5.5], [-5.926, 4.272, 5.5], [-1.975, 4.272, 5.5], [-13.827, 4.272, 5.5], [-11.851, 0.001, 5.588], [-7.9, 0.001, 5.588], [-3.95, 0.001, 5.588], [-15.801, 0.001, 5.588], [-9.876, 1.316, 5.5], [-5.926, 1.316, 5.5], [-1.975, 1.316, 5.5], [-13.827, 1.316, 5.5], [-11.851, 1.381, 7.403], [-7.901, 1.381, 7.403], [-3.95, 1.381, 7.403], [-15.802, 1.381, 7.403], [-9.876, 2.794, 7.338], [-5.925, 2.794, 7.338], [-1.975, 2.794, 7.338], [-13.826, 2.794, 7.338], [-11.851, 4.206, 7.403], [-7.901, 4.206, 7.403], [-3.95, 4.206, 7.403], [-15.802, 4.206, 7.403], [-9.876, 4.19, 9.384], [-5.926, 4.19, 9.384], [-1.975, 4.19, 9.384], [-13.827, 4.19, 9.384], [-11.852, 0.0, 9.384], [-7.901, 0.0, 9.384], [-3.95, 0.0, 9.384], [0.0, 0.0, 9.384], [-9.876, 1.397, 9.384], [-5.926, 1.397, 9.384], [-1.975, 1.397, 9.384], [-13.827, 1.397, 9.384], [-11.865, 1.323, 11.384], [-7.907, 1.332, 11.371], [-3.913, 1.439, 11.482], [-15.792, 1.37, 11.334], [-9.897, 2.793, 11.322], [-5.973, 2.837, 11.363], [-1.93, 2.826, 11.384], [-13.804, 2.818, 11.356], [-11.861, 4.096, 11.241], [-7.909, 4.102, 11.25], [-3.854, 4.208, 11.403], [-15.922, 4.181, 11.364], [-9.909, 4.372, 12.966], [-5.997, 4.446, 13.008], [-2.087, 4.898, 13.764], [-13.812, 4.449, 12.961], [-11.832, -0.066, 13.257], [-8.026, -0.06, 13.244], [-4.217, 0.07, 13.311], [-15.674, 0.05, 13.282], [-9.921, 1.568, 13.524], [-6.223, 1.623, 13.569], [-1.06, 2.091, 13.719], [-13.643, 1.621, 13.567], [-11.621, 5.122, 16.375], [-9.957, 7.612, 15.501], [-14.771, 4.967, 16.372], [-13.39, 7.605, 15.555], [-17.987, 4.864, 15.886], [-16.503, 7.872, 15.687], [-21.076, 4.925, 16.363], [-19.546, 7.62, 16.425], [-24.226, 5.08, 16.386], [-22.45, 7.645, 15.54], [-13.209, 5.885, 18.664], [-11.625, 8.583, 18.455], [-16.456, 5.918, 18.567], [-14.748, 8.547, 18.507], [-19.472, 5.736, 18.685], [-17.84, 8.71, 18.573], [-22.611, 5.936, 18.64], [-21.219, 8.65, 18.609], [-10.05, 5.887, 18.667], [-24.286, 8.572, 18.482], [-11.616, 4.867, 21.152], [-10.035, 7.661, 21.152], [-14.776, 4.867, 21.152], [-13.196, 7.661, 21.152], [-17.936, 4.867, 21.152], [-16.356, 7.661, 21.152], [-21.097, 4.867, 21.152], [-19.517, 7.661, 21.152], [-24.257, 4.867, 21.152], [-22.677, 7.661, 21.152], [-13.196, 5.798, 23.666], [-11.616, 8.592, 23.666], [-16.356, 5.798, 23.666], [-14.776, 8.592, 23.666], [-19.517, 5.798, 23.666], [-17.936, 8.592, 23.666], [-22.677, 5.798, 23.666], [-21.097, 8.592, 23.666], [-10.035, 5.798, 23.666], [-24.257, 8.592, 23.666]]}, "notes_on_the_results": {"warnings": ["The ceramic's top, from which the height is taken, is at its highest O, and 0.49 Å above the bare face's. Of the atoms in its outer 1 Å, 5 of 8 O have risen by 0.25 to 0.49 Å, 1 of 4 Th has risen by 0.13 Å and 3 of 8 O have sunk by 0.27 to 0.31 Å. The rest have kept their heights within 0.1 Å."]}, "run_times": ["search of a film's placings with PET-MAD (100 atoms): 132 s on 16 vCPUs (AMD EPYC).", "r²SCAN+rVV10 relaxation of a slab, 5 runs (40 to 100 atoms): 39 to 1,672 s each on 16 vCPUs (AMD EPYC, Intel Xeon).", "r²SCAN+rVV10 levels of a slab (100 atoms): 119 s on 16 vCPUs (AMD EPYC)."]}